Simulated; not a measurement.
{"formula": "La3Rh4As4", "space_group": "Immm", "property": "orbital make-up of the electronic states", "method": {"name": "r²SCAN, with Löwdin's projections of the states", "program": "our DFT code", "known_error": "In our tests on 61 crystals, our DFT code and VASP agreed within 0.05 eV on a centre and 1 point on a share nine times in ten, but another choice of orbitals often changes a share by 10 to 60% of itself, and typically moves a centre by 0.1 eV, or by 0.3 for an early metal's d and 0.7 for a metal's p."}, "notes": ["Our DFT code projects the states on free atoms' orbitals, made orthogonal by Löwdin's method, and our own script averages over energy, so counts and shares are approximate.", "A shell's centre is the mean energy of the middle 80% of its filled states, over all its element's atoms, and its marks are the means around their 10% and 90% points. Its count includes its share of the bonds, so a formally empty shell has one too.", "Energies are from the Fermi level, and states are counted down to −12 eV, or −17 for La 5d, As 4s and As 4p. A shell may have gaps between its marks, so its centre is a mean and needn't be a level. Weight in a distant band can pull a mark far out, and the centre too.", "Densities of states are of both spins, and are converged to about 5%, except beside narrow peaks and in dips. Those at the Fermi level are averaged over about 0.1 eV, so beside a steep edge they take in its tail.", "The rest of the states lies in shells that aren't named, such as most elements' outer s, or in no orbital, as between the atoms. Most metals' empty p shells aren't projected on, so their neighbours' counts and shares take in part of that weight.", "The d shell of La is wide enough to take in part of the neighbours' states, so its weight in the filled states and at the Fermi level can be too high.", "The f shell of La is empty in the free atom, so its count is mixed in from other states, and its weight in the filled states and at the Fermi level depends much on the projection."], "values": {"filled_shells": {"La 5d": {"electrons_per_atom": 2.1, "centre_eV": -2.8, "lower_mark_eV": null, "upper_mark_eV": -0.5}, "La 4f": {"electrons_per_atom": 0.2, "centre_eV": -1.88, "lower_mark_eV": -4.6, "upper_mark_eV": -0.3}, "Rh 4d": {"electrons_per_atom": 8.3, "centre_eV": -2.7, "lower_mark_eV": -4.9, "upper_mark_eV": -1.1}, "As 4s": {"electrons_per_atom": 1.5, "centre_eV": -11.7, "lower_mark_eV": -12.4, "upper_mark_eV": -7.8}, "As 4p": {"electrons_per_atom": 3.5, "centre_eV": -3.95, "lower_mark_eV": -5.6, "upper_mark_eV": -1.0}}, "states_at_the_fermi_level_per_eV_per_atom": 0.36, "mean_states_per_eV_per_atom_in_ranges_from_the_fermi_level": {"−1.5 to 0 eV": 0.63, "−0.3 to 0 eV": 0.41, "0 to 0.3 eV": 0.48, "0 to 1.5 eV": 0.52}, "shares_at_the_fermi_level_percent": {"Rh 4d": 39, "La 5d": 29, "As 4p": 19, "La 4f": 4, "As 4s": 1, "the rest": 7}, "states_at_the_fermi_level_per_eV_per_atom_of_its_element": {"La 5d": 0.39, "La 4f": 0.056, "Rh 4d": 0.39, "As 4s": 0.011, "As 4p": 0.19}}, "structure": {"cell": {"a": 4.121, "b": 4.248, "c": 25.448}, "sites": [["La", "2a", 0, 0, 0], ["La", "4j", 0.5, 0, 0.3538], ["Rh", "4i", 0, 0, 0.2485], ["Rh", "4j", 0.5, 0, 0.0981], ["As", "4i", 0, 0, 0.4483], ["As", "4j", 0.5, 0, 0.1943]], "relaxed_in": "r²SCAN", "starting_structure": "a calculated one from the Open Quantum Materials Database"}, "ground_state": {"method": "r²SCAN", "program": "our DFT code", "energy_above_hull_meV_per_atom": 12, "magnetic_order": "none"}, "notes_on_the_results": {"notes": ["Part of La 5d lies far down, among the s bands, which pull its lower mark down to −8.4 eV, so that isn't given as a value.", "Within 1.5 eV of the Fermi level the density of states, per eV and atom and averaged over about 0.1 eV, is highest (1.06) at −1.45 eV. Within 1.5 eV of the Fermi level it is lowest (0.34) at −0.05 eV."]}, "run_times": {"this_property": ["Our DFT code, r²SCAN single point with density of states (11 atoms, 9×9×9 k-mesh, 16×16×16 k-mesh for the density of states): 74 s on 16 vCPUs (AMD EPYC)."]}}